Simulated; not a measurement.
{"formula": "Sb2Se3", "space_group": "Pnma", "property": "point defect", "of": {"defect": "C on Sb's site", "site": ["Sb", "4c", 0.3552, 0.25, 0.9615]}, "method": {"name": "r²SCAN+rVV10 supercell at one k-point, searched from several starting structures in PBEsol, corrected for its size, and set against HSE06's band edges, with the energies of the states that are stable or nearly so from a larger supercell of 120 atoms", "program": "VASP 6.6.1, with our DFT code for the band edges and the permittivity, and pydefect 0.10.1 for the correction", "known_error": "This sort of defect wasn't checked systematically, but donors' levels deeper than 0.1 eV were 0.4 eV from measured ones on average, and anion vacancies' 0.6 eV; formation energies were 0.5 eV off for Schottky and Frenkel pairs, nearly all in halides, and a like calculation of neutral oxygen vacancies was 0.8 eV off; those tests had no larger supercell."}, "notes": ["Only the nearest neighbours are listed, so longer bonds may be left out. An element's sites are numbered in the order in which the structure lists them.", "The remaining notes are on the crystal's structure and ground state.", "Without spin–orbit coupling, a narrow gap in r²SCAN+rVV10 of a compound of Sb, Te, Hg or Tl can be too wide as well as too narrow."], "caution": "Some of these results are doubtful; see the notes after them.", "values": {"host_band_gap_eV": 1.41, "stable_charges": [1, 0, -1], "transition_levels": [{"charges": "+1/0", "above_valence_band_eV": 0.94, "below_conduction_band_eV": 0.47}, {"charges": "0/-1", "above_valence_band_eV": 1.25, "below_conduction_band_eV": 0.16}], "formation_energy_with_fermi_level_at_valence_band_top_eV": {"+1": 2.27, "0": 3.21, "-1": 4.46}, "formation_energy_with_fermi_level_in_mid_gap_eV": 2.97, "growth_for_these_energies": {"favours_the_defect": "most", "chemical_potentials_from_elements_at_0_K_eV": {"C": 0.0, "Sb": -0.71}, "in_equilibrium_with": ["elemental C", "solid SbSe₂ (structure by analogy)"]}, "unpaired_electrons": {"+1": 0, "0": 1, "-1": 0}, "capture_of_a_carrier": {"charge_before": -1, "captures": "hole", "zero_phonon_line_eV": 1.25, "relaxation_energy_eV": 0.27, "mean_phonon_energy_meV": 30, "huang_rhys_factor": 9.2, "classical_barrier_to_nonradiative_capture_eV": 0.89, "emission_peak_if_radiative_eV": 0.98, "emission_width_at_300_K_eV": 0.29}}, "structure": {"cell": {"a": 12.011, "b": 3.989, "c": 11.603}, "sites": [["Sb", "4c", 0.0302, 0.25, 0.1709], ["Sb", "4c", 0.3552, 0.25, 0.9615], ["Se", "4c", 0.0531, 0.25, 0.6287], ["Se", "4c", 0.2104, 0.25, 0.306], ["Se", "4c", 0.3721, 0.25, 0.5542]], "relaxed_in": "r²SCAN+rVV10", "starting_structure": "a measured one from the Crystallography Open Database"}, "ground_state": {"method": "r²SCAN+rVV10", "program": "our DFT code", "energy_above_hull_meV_per_atom": 0, "magnetic_order": "none"}, "notes_on_the_results": {"notes": ["Charges from +1 to −1 were calculated, in a supercell of 60 atoms whose images lie 11.6 Å apart. There, at one mean-value k-point, away from Γ, VASP relaxed 37 defect structures with PBEsol, and then, with r²SCAN+rVV10, the best at each charge that the defect held. A relaxation stops, often at its first step in the second functional, once it is predicted to gain under 4 meV more in the first or 8 meV in the second, and that gain is counted. One that runs out of steps may have up to 50 meV left. The size correction (after Kumagai and Oba) uses a static permittivity of 13 to 111 by axis. Each of two sites of Sb had its own search through the charges. The numbers here are for the site Sb2, on which the defect costs least in r²SCAN+rVV10, to within 0.05 eV, at a charge of 0.", "Aligned by the mean electrostatic potential, HSE06's valence-band top lies 0.17 eV below r²SCAN+rVV10's, and its conduction-band bottom 0.15 eV above r²SCAN+rVV10's, whose gap is 1.08 eV with the supercell's settings. These values leave out spin–orbit coupling, which narrows the ground state's gap by 0.08 eV. Unless it is said below, a deep level stays put while those edges move, so its depth changes by that edge's shift.", "With r²SCAN+rVV10, VASP also relaxed the states that are stable or nearly so in a larger supercell, of 120 atoms whose images lie 16.7 Å apart, and corrected them likewise. That changed their energies by −0.14 eV at +1, −0.11 eV at 0 and −0.11 eV at −1. The results include those changes, while the structures, the relaxation that follows a capture and any other state's energy are the first cell's. Counting from the valence-band top, the first cell alone gave (+1/0) at 0.91 eV; (0/−1) at 1.25 eV. A still larger cell might move the formation energy by up to as much again, either way.", "At a charge of −1, it has 3 Se at 1.90 to 1.93 Å, where Sb had 5 Se at 2.60 to 2.99 Å (of which 2 Se are now 3.61 Å away), and lies 0.9 Å off the site. At a charge of 0, with one unpaired electron and 56% of the atoms' spin on one C, it has 3 Se at 1.90 Å, where Sb had 5 Se at 2.60 to 2.99 Å (of which 2 Se are now 3.80 Å away), and lies 1.2 Å off the site. At a charge of +1, it has 3 Se at 1.87 Å, where Sb had 5 Se at 2.60 to 2.99 Å (of which 2 Se are now 3.93 Å away), and lies 1.3 Å off the site.", "At a charge of −1 the defect can capture a hole from the valence-band top, which frees 1.25 eV. The atoms then move, by 3.3 amu^½ Å in mass-weighted distance, and give 0.27 eV to phonons, so the emission peaks at 0.98 eV. Of that relaxation, 0.09 eV is the correction for the cell's size, mostly for the ions' polarisation beyond it. The motion and its forces are only those within the cell. By the forces that set off that motion, the phonons' mean energy is 30 meV, and so the Huang–Rhys factor is 9.2. That makes the band 0.21 eV wide at half its height in the cold, and 0.29 eV at 300 K. The two states' parabolas cross 0.89 eV up, which is the classical barrier to capture without light. Any error in HSE06's gap passes into these energies. Stiff modes rule the phonons' mean energy, so the Huang–Rhys factor is a lower bound. In our tests in GaN, this method's emission peaks were 0.15 to 0.9 eV too low.", "The levels on the other site are only for information, and are from r²SCAN+rVV10's energies in the first supercell, counted from HSE06's valence-band top. On Sb1 it costs 0.03 eV less in mid-gap, and has (+1/−1) at 1.03 eV.", "The functionals r²SCAN+rVV10, HSE06 and DD-RSH-CAM agree that this defect can turn positive (a donor level) or negative (an acceptor level), and that it is stable at a charge of +1, 0 and −1. A level counts here however deep it is, and needn't dope the crystal. Of the levels that can be compared, (0/−1) differs most: r²SCAN+rVV10, HSE06 and DD-RSH-CAM put it 89%, 91% and 94% of the way up their gaps, and differ by 5% of the gap. These results aren't independent: each hybrid starts from r²SCAN+rVV10's structures and spins and tries no other charge, and r²SCAN+rVV10 takes HSE06's band edges.", "Across a series of dopants on Sb's site in this crystal, r²SCAN+rVV10, HSE06 and DD-RSH-CAM mostly agree on the trend of the levels that all three give as values. Among 8 dopants, 13 pairs of those levels have the same charges and lie at least 5% of the gap apart in some functional, and all three put 12 of these pairs in the same order. That leaves out any level that one of them doesn't settle, on which they may agree less. On whether a dopant can turn positive, negative, both or neither anywhere in the gap, they agree for 10 of the 10 whose stable charges all three give."]}, "run_times": {"this_property": ["Our DFT code, r²SCAN single point (20 atoms, 20 k-points): 16 s on 4 vCPUs (AMD EPYC).", "Our DFT code, r²SCAN single point (20 atoms, 84 k-points): 13 s on 16 vCPUs (AMD EPYC).", "Our DFT code, r²SCAN single point with band energies, 3 runs (20 atoms, 20 k-points): from 10 s (bands at 41 k-points) to 18 s (bands at 59 k-points) on 16 vCPUs (AMD EPYC), summing to 44 s.", "Our DFT code, r²SCAN single point with band energies (20 atoms, 32 k-points, bands at 4 k-points): 24 s on 4 vCPUs (AMD EPYC).", "Our DFT code, HSE06 single point with band energies (20 atoms, 32 k-points, bands at 4 k-points): 4.3 min on 32 vCPUs (AMD EPYC).", "Our DFT code, r²SCAN DFPT Γ-point phonons, permittivity and Born charges with their ground state (20 atoms, 40 k-points, 240-point k-mesh for the density and further k-points of its own for the field's response): 8.1 min on 16 vCPUs (AMD EPYC).", "Our DFT code, r²SCAN DFPT Γ-point phonons with their ground state (20 atoms, 162 k-points): 3.9 min on 16 vCPUs (AMD EPYC).", "pydefect, finite-size charge corrections, 38 runs: 2 to 4 s each on 4 vCPUs, summing to 1.9 min.", "Its runs, timed or not, include those on the perfect crystal, and any on an element, but not those behind its hull of competing phases."]}}